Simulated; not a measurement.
{"material": "amorphous Be₀.₆Mg₀.₄O₀.₇₃N₀.₁₈ on monolayer MoS₂", "family": "amorphous insulators on monolayer channels", "design": {"channel": "MoS2", "host": "Be", "guest": "Mg", "share": 0.4, "nitrogen": 0.2}, "what": "one periodic stack of amorphous Be₀.₆Mg₀.₄O₀.₇₃N₀.₁₈ and monolayer MoS₂, with two interfaces", "formula": "Be51Mg34Mo12H8N16O65S24", "method": "A stack is periodic, with one perfect trigonal prismatic sheet of 12 formula units between the two faces of a film of the insulator. The film was melted and quenched alone by the learned potential PET-MAD, with every mass set to 25 u, and four hydrogens on each face, which extra anions balance (two H₂O in an oxide). Restraints kept it within 21 Å, the anions apart, and each hydrogen on an anion near its face. That potential, with D3's dispersion, laid the sheet on the film and set the stack's height. Then r²SCAN+rVV10 relaxed its atoms for up to about eight steps at Γ, and r²SCAN at one other k-point lined up the sheet and the film's middle by the potentials at their atoms. The insulator's edges are medians over 6 cells of the glass alone, which PET-MAD quenched and r²SCAN relaxed. They are from PBE0 with 1/ε∞ of exact exchange, in one snapshot of PET-MAD's zero-point and 300 K vibrations. The sheet is cut from the 2H crystal, as r²SCAN+rVV10 relaxes that. Its edges are the free sheet's in HSE06, each moved as spin–orbit coupling moves r²SCAN's. The code is our DFT code, but for the crystal, the spin–orbit shifts and the glass's ε∞, which are VASP's.", "check_against_measurements": {"summary": "This method failed its check, against 20 barriers for holes by photoemission on MoS₂ and WS₂ of one or more layers. A change of insulator was 1.31 eV off (root mean square), where 0.5 was allowed and predicting no change gives 1.28. The values were 1.0 eV off, and the worst, one each of TiO₂ and ZnO, 2.5 eV. Three changes of channel on silica were 0.95 eV off, against 0.57. Six conduction edges by internal photoemission were from 0.4 eV too low to 1.4 eV too high. These figures are from before hydrogen was tethered to the anions in the melt. The channel's gap, which the barrier for electrons subtracts, is unchecked, as are the density, the permittivity and the bonds.", "properties": {}}, "caveats": ["The barriers rest on the dipoles of the film's faces, which the potential and the assumed amount of hydrogen set, and the standard errors leave that out. The potential feels no long-range field, and nothing keeps a film unpolarised. So a stack's barriers are for the film's middle, between faces whose own can differ by 2 eV. An insulator that is grown on a sheet may meet it quite differently, and its screening of the sheet's gap isn't included.", "A stack has a gap if r²SCAN gives it over 0.3 eV at its one k-point. The others are averaged in, and the mean is unsound if they are the majority.", "By our own rule, a cell is partly crystallised if its cations' strongest Bragg peak is over half a perfect crystal's. Glassy ones have 0.15 to 0.4 of it, and some lie between.", "The hybrid's gaps of these glasses can miss those of real films by about 2 eV either way. Silica's is 9.9 eV against a measured 8.9 (Afanas'ev and Stesmans, 2000).", "The quick quench leaves defects in some films, such as molecules of water, or silicon with under four anions."], "this_stack": {"electron_barrier_ev": 3.344, "hole_barrier_ev": -0.051, "r2scan_gap_at_one_k_point_ev": 0.113}, "mean_of_all_stacks": {"electron_barrier_ev": 3.146, "hole_barrier_ev": 0.142, "percent_with_a_gap": 62.5}, "partly_crystallised": false, "strongest_bragg_peak_of_the_cations": 0.151, "closest_pair_across_without_hydrogen": {"atoms": "S–Mg", "angstrom": 2.89}, "hydrogens_on_no_anion": 0, "quench_ps": 15.0, "structure_from_learned_potential": {"lattice_angstrom": [[11.0, 0.0, 0.0], [-5.5, 9.526, 0.0], [0.0, 0.0, 24.39]], "sites_fractional": [["Mo", 0.1581, 0.6708, 0.0643], ["S", 0.8265, 0.3401, 0.0016], ["S", 0.8277, 0.3407, 0.1294], ["Mo", 0.3259, 0.0072, 0.0645], ["S", 0.9924, 0.6721, 0.0009], ["S", 0.9938, 0.673, 0.1288], ["Mo", 0.1596, 0.1719, 0.0645], ["S", 0.8259, 0.8387, 0.0017], ["S", 0.828, 0.8398, 0.1295], ["Mo", 0.3273, 0.5071, 0.065], ["S", 0.9916, 0.1719, 0.002], ["S", 0.9947, 0.1738, 0.1289], ["Mo", 0.4922, 0.8387, 0.0659], ["S", 0.1604, 0.5057, 0.0009], ["S", 0.1602, 0.5066, 0.1286], ["Mo", 0.4957, 0.3398, 0.0654], ["S", 0.1586, 0.0051, 0.001], ["S", 0.1594, 0.0064, 0.1284], ["Mo", 0.6602, 0.6728, 0.0662], ["S", 0.3306, 0.3412, 0.0018], ["S", 0.3264, 0.3388, 0.1272], ["Mo", 0.8276, 0.0059, 0.0657], ["S", 0.495, 0.6742, 0.0021], ["S", 0.4927, 0.6718, 0.1297], ["Mo", 0.6605, 0.175, 0.0658], ["S", 0.327, 0.8392, 0.001], ["S", 0.3199, 0.8383, 0.1273], ["Mo", 0.8269, 0.5063, 0.0657], ["S", 0.4949, 0.1738, 0.0013], ["S", 0.4927, 0.1722, 0.1291], ["Mo", 0.9934, 0.8392, 0.065], ["S", 0.6616, 0.5077, 0.0025], ["S", 0.6608, 0.5066, 0.13], ["Mo", 0.9937, 0.3401, 0.0651], ["S", 0.6598, 0.0077, 0.0032], ["S", 0.6619, 0.0083, 0.1289], ["O", 0.0994, 0.9754, 0.8037], ["Mg", 0.3309, 0.1671, 0.6334], ["O", 0.5543, 0.3245, 0.2996], ["O", 0.3093, 0.5396, 0.416], ["Be", 0.3815, 0.1264, 0.7455], ["N", 0.866, 0.5141, 0.6744], ["Be", 0.3013, 0.5812, 0.5304], ["O", 0.5054, 0.2559, 0.4109], ["Mg", 0.6518, 0.7632, 0.546], ["Be", 0.7946, 0.8868, 0.8539], ["O", 0.7404, 0.4652, 0.4733], ["Be", 0.1318, 0.6475, 0.5314], ["Be", 0.2201, 0.9851, 0.8401], ["Mg", 0.4376, 0.6134, 0.3537], ["Be", 0.3934, 0.9227, 0.8069], ["O", 0.5881, 0.7041, 0.4176], ["Be", 0.5208, 0.412, 0.3973], ["Mg", 0.2321, 0.6734, 0.6254], ["Mg", 0.3829, 0.4075, 0.8858], ["Be", 0.9058, 0.3454, 0.3732], ["Mg", 0.1198, 0.6964, 0.3585], ["O", 0.9609, 0.3234, 0.8261], ["O", 0.5345, 0.9177, 0.6549], ["Mg", 0.4877, 0.245, 0.8344], ["O", 0.3352, 0.5903, 0.2828], ["O", 0.7805, 0.8102, 0.3419], ["Be", 0.5186, 0.3964, 0.7247], ["Be", 0.8028, 0.9187, 0.6942], ["Be", 0.4583, 0.3848, 0.3037], ["O", 0.405, 0.2798, 0.7628], ["N", 0.3391, 0.4992, 0.7569], ["N", 0.5917, 0.463, 0.8647], ["N", 0.4843, 0.0794, 0.7727], ["Be", 0.1152, 0.8369, 0.4621], ["N", 0.7963, 0.3286, 0.7562], ["O", 0.4651, 0.612, 0.8674], ["O", 0.6832, 0.2764, 0.8524], ["O", 0.7511, 0.3154, 0.3748], ["O", 0.8643, 0.7495, 0.4338], ["Be", 0.1854, 0.8764, 0.7025], ["O", 0.7417, 0.1685, 0.6178], ["O", 0.828, 0.1367, 0.2581], ["N", 0.8518, 0.002, 0.4503], ["Mg", 0.8353, 0.3058, 0.6774], ["O", 0.9122, 0.0441, 0.8476], ["Mg", 0.8582, 0.6535, 0.5092], ["O", 0.3352, 0.0295, 0.5116], ["Mg", 0.2969, 0.9154, 0.2513], ["O", 0.635, 0.6711, 0.2638], ["Be", 0.1708, 0.5311, 0.4289], ["Be", 0.2938, 0.3363, 0.7587], ["O", 0.6658, 0.5378, 0.3728], ["Mg", 0.5686, 0.9467, 0.7385], ["O", 0.4621, 0.6634, 0.5106], ["Be", 0.6108, 0.6205, 0.8666], ["O", 0.1373, 0.525, 0.4921], ["N", 0.8691, 0.5434, 0.8369], ["Mg", 0.541, 0.3661, 0.4951], ["O", 0.1423, 0.2079, 0.7547], ["O", 0.9475, 0.6823, 0.3325], ["Be", 0.9795, 0.4374, 0.4636], ["Be", 0.71, 0.4243, 0.8701], ["O", 0.6713, 0.8944, 0.8885], ["Be", 0.8661, 0.1455, 0.8281], ["O", 0.6423, 0.9447, 0.5522], ["Be", 0.2233, 0.5341, 0.7817], ["O", 0.9577, 0.2232, 0.6815], ["Be", 0.6593, 0.7921, 0.3054], ["Be", 0.2562, 0.4356, 0.2681], ["Be", 0.1102, 0.4113, 0.8596], ["Mg", 0.193, 0.1701, 0.2907], ["O", 0.483, 0.372, 0.6629], ["O", 0.9385, 0.233, 0.3542], ["O", 0.7122, 0.0704, 0.8046], ["Mg", 0.5351, 0.7339, 0.6581], ["Be", 0.8334, 0.3741, 0.8234], ["Mg", 0.9241, 0.8195, 0.7749], ["Mg", 0.4073, 0.4677, 0.6072], ["Be", 0.8905, 0.1438, 0.6257], ["Be", 0.6684, 0.9906, 0.614], ["Mg", 0.1085, 0.6798, 0.807], ["O", 0.0873, 0.9651, 0.4792], ["Mg", 0.2313, 0.0917, 0.4176], ["O", 0.0607, 0.7237, 0.5066], ["Be", 0.9023, 0.8925, 0.4732], ["N", 0.4653, 0.821, 0.809], ["O", 0.4636, 0.894, 0.2332], ["Be", 0.4543, 0.1673, 0.2873], ["O", 0.6683, 0.5023, 0.7488], ["Mg", 0.9556, 0.9798, 0.5811], ["O", 0.3084, 0.0922, 0.2623], ["O", 0.9532, 0.9811, 0.7198], ["O", 0.7913, 0.4989, 0.5719], ["O", 0.2475, 0.4303, 0.5591], ["O", 0.2792, 0.7911, 0.3089], ["Mg", 0.8198, 0.1055, 0.5106], ["O", 0.1006, 0.0613, 0.3559], ["Be", 0.7175, 0.6891, 0.3998], ["N", 0.175, 0.3288, 0.8861], ["O", 0.1593, 0.0579, 0.5829], ["O", 0.2421, 0.0434, 0.7093], ["Be", 0.6082, 0.9325, 0.8381], ["O", 0.5209, 0.0959, 0.3216], ["O", 0.4622, 0.4519, 0.4527], ["Mg", 0.2102, 0.247, 0.5291], ["Be", 0.3615, 0.9714, 0.4571], ["O", 0.3896, 0.3963, 0.3562], ["O", 0.1972, 0.2496, 0.4458], ["O", 0.4012, 0.2802, 0.5566], ["O", 0.9743, 0.1705, 0.5696], ["O", 0.3377, 0.5889, 0.6532], ["Be", 0.6197, 0.1712, 0.5875], ["Be", 0.7731, 0.4524, 0.7297], ["O", 0.8026, 0.9718, 0.6352], ["N", 0.234, 0.8866, 0.4141], ["O", 0.2935, 0.7243, 0.5505], ["Be", 0.2602, 0.524, 0.7052], ["N", 0.551, 0.8399, 0.3273], ["Mg", 0.5455, 0.6831, 0.7802], ["N", 0.8624, 0.3115, 0.4981], ["Mg", 0.0106, 0.1469, 0.405], ["Be", 0.968, 0.3828, 0.7628], ["O", 0.1165, 0.295, 0.2708], ["N", 0.3002, 0.137, 0.8723], ["Be", 0.5965, 0.2577, 0.3532], ["O", 0.6045, 0.2319, 0.5316], ["Be", 0.3142, 0.3905, 0.4197], ["Mg", 0.4687, 0.8513, 0.5106], ["O", 0.056, 0.7523, 0.7348], ["O", 0.2062, 0.5745, 0.8414], ["O", 0.3707, 0.382, 0.2532], ["Be", 0.0138, 0.6008, 0.71], ["Be", 0.1842, 0.995, 0.5306], ["Mg", 0.9703, 0.8596, 0.3652], ["O", 0.4633, 0.0962, 0.6111], ["N", 0.0213, 0.499, 0.4011], ["O", 0.5092, 0.9845, 0.4454], ["Mg", 0.4157, 0.9201, 0.3672], ["O", 0.2488, 0.8644, 0.8335], ["N", 0.7441, 0.7335, 0.8255], ["Be", 0.1227, 0.0516, 0.7472], ["Be", 0.4169, 0.9526, 0.6414], ["O", 0.6004, 0.6355, 0.61], ["Mg", 0.6893, 0.9024, 0.3986], ["Mg", 0.1174, 0.1407, 0.8482], ["N", 0.1071, 0.5261, 0.7362], ["Mg", 0.7639, 0.6276, 0.3046], ["O", 0.0513, 0.5466, 0.5903], ["Be", 0.011, 0.149, 0.7175], ["Mg", 0.6613, 0.2183, 0.4476], ["Be", 0.4391, 0.1542, 0.5491], ["Be", 0.7727, 0.3873, 0.5218], ["O", 0.6596, 0.8199, 0.721], ["Be", 0.3789, 0.6796, 0.8485], ["Mg", 0.8327, 0.526, 0.3989], ["Be", 0.659, 0.1826, 0.7909], ["Be", 0.9127, 0.53, 0.6113], ["Mg", 0.6292, 0.0245, 0.2831], ["Be", 0.7207, 0.5686, 0.8128], ["O", 0.8452, 0.8179, 0.5351], ["Be", 0.9668, 0.2294, 0.2938], ["Mg", 0.6842, 0.5206, 0.6342], ["Be", 0.3948, 0.7551, 0.2864], ["Mg", 0.0407, 0.3749, 0.5533], ["Be", 0.4697, 0.5992, 0.4551], ["O", 0.269, 0.8457, 0.6613], ["H", 0.4797, 0.8736, 0.1966], ["H", 0.5565, 0.6306, 0.2391], ["H", 0.8489, 0.1389, 0.2198], ["H", 0.3844, 0.3566, 0.217], ["H", 0.9106, 0.6028, 0.8715], ["H", 0.1287, 0.2823, 0.9221], ["H", 0.3174, 0.124, 0.9122], ["H", 0.7152, 0.9683, 0.9153]]}, "structure_after_r2scan": {"lattice_angstrom": [[11.0, 0.0, 0.0], [-5.5, 9.526, 0.0], [0.0, 0.0, 24.39]], "sites_fractional": [["Mo", 0.1477, 0.7327, 0.0626], ["S", 0.8143, 0.4006, 0.9987], ["S", 0.8156, 0.4005, 0.1271], ["Mo", 0.3146, 0.0678, 0.0633], ["S", 0.9814, 0.734, 0.999], ["S", 0.9822, 0.7329, 0.1274], ["Mo", 0.1481, 0.2333, 0.0629], ["S", 0.8166, 0.8997, 0.0002], ["S", 0.8151, 0.9001, 0.128], ["Mo", 0.3148, 0.5671, 0.0624], ["S", 0.9798, 0.2324, 0.9994], ["S", 0.9822, 0.2344, 0.127], ["Mo", 0.481, 0.9002, 0.0634], ["S", 0.1481, 0.5664, 0.9981], ["S", 0.1483, 0.5666, 0.1267], ["Mo", 0.4835, 0.4013, 0.0638], ["S", 0.1469, 0.0659, 0.9994], ["S", 0.1487, 0.0682, 0.1277], ["Mo", 0.6488, 0.7336, 0.0636], ["S", 0.3181, 0.4008, 0.9996], ["S", 0.3142, 0.4008, 0.1264], ["Mo", 0.8148, 0.0664, 0.0636], ["S", 0.4824, 0.7348, 0.9991], ["S", 0.4808, 0.7312, 0.1263], ["Mo", 0.6488, 0.2341, 0.0632], ["S", 0.315, 0.901, 0.999], ["S", 0.3119, 0.8999, 0.1268], ["Mo", 0.8151, 0.5671, 0.0632], ["S", 0.4826, 0.2345, 0.9995], ["S", 0.4822, 0.2337, 0.1276], ["Mo", 0.9822, 0.9004, 0.064], ["S", 0.6491, 0.5684, 0.9994], ["S", 0.6495, 0.5672, 0.1278], ["Mo", 0.9815, 0.4005, 0.0627], ["S", 0.6479, 0.0667, 0.9994], ["S", 0.6484, 0.0675, 0.1271], ["O", 0.0992, 0.9612, 0.8047], ["Mg", 0.3334, 0.1546, 0.6337], ["O", 0.561, 0.3129, 0.2983], ["O", 0.3114, 0.5251, 0.415], ["Be", 0.3833, 0.1149, 0.7466], ["N", 0.8659, 0.503, 0.675], ["Be", 0.3029, 0.5682, 0.5299], ["O", 0.5071, 0.2412, 0.4092], ["Mg", 0.6536, 0.7502, 0.5461], ["Be", 0.7953, 0.8774, 0.8567], ["O", 0.7424, 0.4519, 0.4728], ["Be", 0.1357, 0.6358, 0.5318], ["Be", 0.2186, 0.9692, 0.8414], ["Mg", 0.4398, 0.6, 0.3527], ["Be", 0.394, 0.9091, 0.8082], ["O", 0.5915, 0.6911, 0.4169], ["Be", 0.5233, 0.397, 0.3966], ["Mg", 0.2352, 0.6596, 0.6263], ["Mg", 0.3841, 0.3988, 0.8852], ["Be", 0.9098, 0.3323, 0.3726], ["Mg", 0.1224, 0.6838, 0.3588], ["O", 0.9624, 0.3118, 0.8281], ["O", 0.5368, 0.905, 0.6556], ["Mg", 0.4884, 0.231, 0.8358], ["O", 0.3429, 0.5783, 0.2792], ["O", 0.7842, 0.7979, 0.3408], ["Be", 0.5221, 0.386, 0.7269], ["Be", 0.8052, 0.9059, 0.6947], ["Be", 0.4661, 0.3747, 0.3025], ["O", 0.4071, 0.268, 0.7646], ["N", 0.3411, 0.4867, 0.7603], ["N", 0.5922, 0.4506, 0.8679], ["N", 0.4855, 0.0673, 0.7746], ["Be", 0.116, 0.8222, 0.4617], ["N", 0.7991, 0.3178, 0.7577], ["O", 0.4689, 0.6044, 0.8727], ["O", 0.6843, 0.2638, 0.8542], ["O", 0.7533, 0.2982, 0.374], ["O", 0.8669, 0.7358, 0.4335], ["Be", 0.1868, 0.864, 0.7032], ["O", 0.7444, 0.1563, 0.6185], ["O", 0.832, 0.1254, 0.257], ["N", 0.8545, 0.9889, 0.45], ["Mg", 0.8385, 0.2949, 0.678], ["O", 0.9142, 0.0355, 0.8512], ["Mg", 0.8607, 0.6405, 0.5091], ["O", 0.3374, 0.0221, 0.5099], ["Mg", 0.3044, 0.9083, 0.2544], ["O", 0.634, 0.6549, 0.2636], ["Be", 0.1732, 0.5181, 0.4286], ["Be", 0.2961, 0.3236, 0.7599], ["O", 0.6682, 0.5236, 0.372], ["Mg", 0.5702, 0.9351, 0.7391], ["O", 0.4642, 0.6502, 0.5099], ["Be", 0.6131, 0.6097, 0.8699], ["O", 0.1429, 0.5146, 0.4921], ["N", 0.8699, 0.531, 0.8396], ["Mg", 0.5441, 0.355, 0.4958], ["O", 0.144, 0.1944, 0.7567], ["O", 0.9506, 0.6698, 0.3315], ["Be", 0.9831, 0.4258, 0.4637], ["Be", 0.7106, 0.4108, 0.8721], ["O", 0.6726, 0.891, 0.8909], ["Be", 0.8676, 0.1357, 0.8296], ["O", 0.6449, 0.9325, 0.5526], ["Be", 0.2247, 0.5218, 0.7839], ["O", 0.9602, 0.2104, 0.6824], ["Be", 0.6623, 0.7785, 0.3047], ["Be", 0.264, 0.4234, 0.2646], ["Be", 0.1101, 0.3991, 0.8614], ["Mg", 0.1999, 0.1612, 0.2929], ["O", 0.4864, 0.3613, 0.6649], ["O", 0.947, 0.223, 0.3526], ["O", 0.7151, 0.0592, 0.8052], ["Mg", 0.5395, 0.7217, 0.6588], ["Be", 0.8337, 0.362, 0.8247], ["Mg", 0.9232, 0.8061, 0.7757], ["Mg", 0.4093, 0.4556, 0.608], ["Be", 0.8932, 0.1317, 0.6261], ["Be", 0.6706, 0.9781, 0.6146], ["Mg", 0.1083, 0.6654, 0.8077], ["O", 0.0878, 0.9504, 0.4788], ["Mg", 0.2362, 0.0781, 0.4178], ["O", 0.0627, 0.7098, 0.5066], ["Be", 0.9067, 0.8795, 0.4729], ["N", 0.4668, 0.8077, 0.8103], ["O", 0.4638, 0.8828, 0.2314], ["Be", 0.4598, 0.1577, 0.2854], ["O", 0.671, 0.4911, 0.7524], ["Mg", 0.9584, 0.9669, 0.5817], ["O", 0.3138, 0.0858, 0.26], ["O", 0.9556, 0.9689, 0.7206], ["O", 0.7944, 0.486, 0.5717], ["O", 0.2505, 0.4189, 0.5597], ["O", 0.2816, 0.7753, 0.3088], ["Mg", 0.8234, 0.0942, 0.5109], ["O", 0.1042, 0.0482, 0.3561], ["Be", 0.7199, 0.6745, 0.3998], ["N", 0.1756, 0.3165, 0.8886], ["O", 0.1621, 0.0444, 0.5828], ["O", 0.2439, 0.0311, 0.7104], ["Be", 0.609, 0.9228, 0.8388], ["O", 0.5191, 0.0795, 0.3194], ["O", 0.4646, 0.4378, 0.4517], ["Mg", 0.2145, 0.2369, 0.5292], ["Be", 0.3632, 0.9581, 0.4568], ["O", 0.3911, 0.3805, 0.3543], ["O", 0.2003, 0.2365, 0.4457], ["O", 0.4052, 0.27, 0.5579], ["O", 0.9775, 0.1579, 0.5704], ["O", 0.3414, 0.5767, 0.6557], ["Be", 0.6224, 0.1583, 0.5873], ["Be", 0.7752, 0.4421, 0.7312], ["O", 0.8047, 0.9593, 0.636], ["N", 0.2357, 0.8715, 0.4138], ["O", 0.2975, 0.7132, 0.5516], ["Be", 0.2631, 0.5124, 0.7077], ["N", 0.553, 0.8257, 0.3261], ["Mg", 0.5485, 0.6721, 0.782], ["N", 0.8663, 0.2991, 0.4983], ["Mg", 0.0151, 0.1351, 0.4045], ["Be", 0.9703, 0.3727, 0.7646], ["O", 0.1229, 0.283, 0.268], ["N", 0.2986, 0.1214, 0.8737], ["Be", 0.5991, 0.2429, 0.3527], ["O", 0.6066, 0.2194, 0.5315], ["Be", 0.3163, 0.3769, 0.4192], ["Mg", 0.4716, 0.8389, 0.5107], ["O", 0.0568, 0.7405, 0.7356], ["O", 0.2081, 0.5616, 0.8439], ["O", 0.3826, 0.3744, 0.2502], ["Be", 0.0149, 0.5898, 0.7106], ["Be", 0.1857, 0.9829, 0.5298], ["Mg", 0.973, 0.8464, 0.3649], ["O", 0.4649, 0.0824, 0.6109], ["N", 0.0234, 0.486, 0.401], ["O", 0.5109, 0.9711, 0.4457], ["Mg", 0.4178, 0.905, 0.3675], ["O", 0.2486, 0.8495, 0.8349], ["N", 0.7457, 0.7234, 0.8292], ["Be", 0.1239, 0.0375, 0.7479], ["Be", 0.4187, 0.9391, 0.6415], ["O", 0.6032, 0.6233, 0.6103], ["Mg", 0.6931, 0.8889, 0.3971], ["Mg", 0.1191, 0.1287, 0.847], ["N", 0.109, 0.5158, 0.7384], ["Mg", 0.7667, 0.616, 0.3043], ["O", 0.0542, 0.5341, 0.5913], ["Be", 0.014, 0.1373, 0.7184], ["Mg", 0.6629, 0.204, 0.4477], ["Be", 0.4416, 0.1423, 0.5491], ["Be", 0.7759, 0.3749, 0.5216], ["O", 0.6631, 0.8075, 0.7224], ["Be", 0.3809, 0.6679, 0.851], ["Mg", 0.8352, 0.5109, 0.3984], ["Be", 0.661, 0.1707, 0.792], ["Be", 0.9151, 0.5179, 0.6117], ["Mg", 0.6323, 0.0106, 0.2824], ["Be", 0.7235, 0.5579, 0.8157], ["O", 0.8472, 0.8058, 0.5348], ["Be", 0.9733, 0.2187, 0.2921], ["Mg", 0.6863, 0.5068, 0.6337], ["Be", 0.3978, 0.7421, 0.2857], ["Mg", 0.0428, 0.3627, 0.5536], ["Be", 0.4724, 0.5862, 0.4544], ["O", 0.2708, 0.8327, 0.6623], ["H", 0.4784, 0.8529, 0.1962], ["H", 0.5444, 0.6073, 0.2452], ["H", 0.8522, 0.1282, 0.2185], ["H", 0.3879, 0.3263, 0.2182], ["H", 0.9115, 0.5905, 0.8742], ["H", 0.1208, 0.2509, 0.9199], ["H", 0.3196, 0.1096, 0.9134], ["H", 0.7256, 0.9746, 0.9127]]}, "definitions": "The barrier for holes is the channel's valence edge less the insulator's, and that for electrons is the insulator's conduction edge less the channel's. By our own rule, the glass's valence edge passes over one filled level for every 20 anions, which in oxides usually puts it 0.2 to 0.7 eV under the highest, and with nitrogen can put it further. Its conduction edge passes over up to as many empty levels that are spread over fewer than ten atoms.", "run_times": ["r²SCAN and HSE06 on the channel in our DFT code, 2 runs (3 to 12 atoms): 8 to 30 s each on 16 vCPUs (AMD EPYC, Intel Xeon).", "melt, quench and vibrations of the glass with PET-MAD, 6 runs (147 atoms): 3,149 to 3,360 s each on 4 vCPUs (AMD EPYC).", "r²SCAN relaxation of the glass in our DFT code, 6 runs (147 atoms): 102 to 812 s each on 16 vCPUs (AMD EPYC, Intel Xeon).", "levels of the glass in our DFT code, once with HSE06 and twice with dielectric-dependent PBE0, 6 runs (147 atoms): 258 to 689 s each on 16 vCPUs (AMD EPYC, Intel Xeon).", "melt and quench of the film with PET-MAD, 16 runs (174 atoms): 2,611 to 4,003 s each on 4 vCPUs (AMD EPYC).", "relaxation of the sheet on the film with PET-MAD and D3, 16 runs (210 atoms): 623 to 987 s each on 4 vCPUs (AMD EPYC).", "r²SCAN+rVV10 relaxation of the stack in our DFT code, 16 runs (210 atoms): 82 to 425 s each on 16 vCPUs (AMD EPYC, Intel Xeon)."]}